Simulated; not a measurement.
{"material": "Cmcm Hf₃AlN(001) on P-3m1 PtSe₂(0001)", "family": "joints between two conductors", "design": {"substrate": "PtSe2", "film": "Hf3AlN", "fit": 1}, "method": "One abrupt interface between two stoichiometric slabs in vacuum, at 0 K, with the film strained to the substrate. Indices are on the axes of each space group's standard setting. Each crystal was relaxed beforehand in r²SCAN+rVV10 in VASP. The learned potential PET-MAD ranked its faces and endings, and with D3 chose the arrangement, and but for magnetic metals and some other magnets set the film's thinning and inner displacements and each slab's far face, which DFT holds as they are. r²SCAN+rVV10 in our DFT code (PAW, 480 eV, dipole correction) relaxed up to 6 Å on each side of the interface, and the same atoms of each slab alone, for up to three pairs of endings. The values are those of the pair with the highest work of separation less the cost of its two cuts, which is the potential's less what the bare slabs gain in DFT.", "check_against_measurements": {"summary": "The works were compared with published values for 30 pairs. The 6 pairs of solid elements, whose values rest on estimated surface energies, were 0.27 J/m² off (root mean square), but the 24 of a metal on a carbide, nitride or boride, mostly measured as liquid drops and then raised by 28% (the median by which the solid metals' calculated surface energies exceed their liquids' measured surface tensions), were 1.3 J/m² too high on average, and their differences hardly beat predicting none (1.15 against 1.26 J/m²). The work functions of 41 faces, nearly all of elements, were 0.31 eV off, and 0.11 eV too low on average. Works between other compounds, and the distance, are unchecked. About a fifth of the library was added after this comparison: most of its magnets, ordered alloys and semimetals, every crystal of over 24 atoms, and those with Pr, Nd or a noble gas.", "properties": {"work of separation": {"bar": "missed, with an error in a change of 1.18 J/m², against a bar of 0.45 and 1.44 for predicting no change", "least_change_taken_as_resolved": "1.45 J/m²"}, "contact potential": {"bar": "missed, with an error in a change of 0.41 eV, against a bar of 0.30 and 0.82 for predicting no change", "least_change_taken_as_resolved": "0.45 eV"}}}, "warnings": ["Nothing tests how far the two crystals would react in time, or whether this interface could be grown. Other faces, endings or oxygen contents can give very different values."], "caution": "Some of these results are doubtful; see the notes after them.", "substrate": {"formula": "PtSe2", "space_group": "P-3m1", "lattice_lengths_A": [3.73, 3.73, 5.346], "face": "(0001)", "cells_in_the_ending": 1, "outer_planes_before_relaxing": "Se, Pt at 1.3 Å, Se at 2.6 Å", "on_the_relaxed_bare_face": "each element's outermost atom lies at a depth of 0.0 Å for Se and 1.3 Å for Pt", "bare_work_function_eV": 4.95}, "film": {"formula": "Hf3AlN", "space_group": "Cmcm", "lattice_lengths_A": [3.295, 11.325, 8.834], "face": "(001)", "cells_in_the_ending": 1, "outer_planes_before_relaxing": "Hf, N at 0.4 Å, Hf at 0.7 Å, HfAl at 2.6 Å", "on_the_relaxed_bare_face": "each element's outermost atom lies at a depth of 0.0 Å for Hf, 0.2 Å for N and 2.5 Å for Al", "note": "The lattice lengths are the unstrained crystal's, and the bare levels the strained film's.", "bare_work_function_eV": 3.71}, "fit": "4 cells of Hf₃AlN(001) on 6 of PtSe₂(0001), with [100] along [1-100], in 72.3 Å² and 114 atoms; the film is strained by −1.2% and −1.9% in the plane and +1.6% along its normal", "values": {"work_of_separation_J_per_m2": 1.83, "shortest_distance_across_A": 2.59, "contact_potential_eV": -1.24}, "standard_errors": {"contact_potential_eV": 0.18}, "definitions": {"work_of_separation_J_per_m2": "The energy to part the interface into two relaxed slabs, with the film still strained.", "shortest_distance_across_A": "The shortest distance between an atom of the substrate and one of the film.", "contact_potential_eV": "The film's work function less the substrate's, on the bare faces that join.", "standard_errors": "Rough allowances for tied endings, a field in a slab, charge in r²SCAN's bands or a semimetal's gap on the k-mesh. They aren't statistical, and leave out the method's own error."}, "search": ["the learned potential PET-MAD, with D3's dispersion, relaxed 32 placings of 2 pairs of endings, and has a work of separation of 2.18 J/m² for this one", "PtSe₂ ends, before relaxing and in one cell of its face, in Se, Pt at 1.3 Å, Se at 2.6 Å", "Hf₃AlN ends, before relaxing and in one cell of its face, in Hf, N at 0.4 Å, Hf at 0.7 Å, HfAl at 2.6 Å"], "other_endings": ["in the same DFT with Hf₃AlN ending in HfAl, Hf at 1.8 Å, N at 2.2 Å, Hf at 2.6 Å, which ranks 0.20 J/m² behind: contact potential −0.96 eV and work of separation 1.62 J/m², with a bare work function of 3.98 eV for Hf₃AlN and Al–Se nearest across (its joined cell's furthest atom, of Se, moved 1.00 Å; less sure, for the start of a reaction or of mixing)"], "bonding": "shortest distance across 2.59 Å (Hf–Se, the film's atom first); contacts within 1.17 times their covalent radii and 0.7 Å of both atoms' shortest: Hf–Se 18.0 per nm² at 2.59–3.30 Å", "structure": {"cell_A": [[0.0, 6.461, 0.0], [-11.191, 0.0, 0.0], [0.0, 0.0, 40.32]], "symbols": "Se Pt Se Se Pt Se Se Pt Se Se Pt Se Se Pt Se Se Pt Se Se Pt Se Se Pt Se Se Pt Se Se Pt Se Se Pt Se Se Pt Se Se Pt Se Se Pt Se Se Pt Se Se Pt Se Se Pt Se Se Pt Se Hf Al Hf N Hf Hf Al Hf N Hf Hf Al Hf N Hf Hf Al Hf N Hf Hf Al Hf N Hf Hf Al Hf N Hf Hf Al Hf N Hf Hf Al Hf N Hf Hf Al Hf N Hf Hf Al Hf N Hf Hf Al Hf N Hf Hf Al Hf N Hf", "substrate_atoms": 54, "positions_from_the_learned_potential_A": [[-5.59, 1.08, 6.68], [-7.46, 6.46, 7.98], [-7.46, 2.15, 9.27], [-5.6, 1.08, 11.97], [-7.46, 6.46, 13.27], [-7.46, 2.15, 14.57], [-5.67, 0.97, 17.13], [-7.47, 0.01, 18.56], [-7.35, 2.37, 19.67], [-7.46, 4.31, 6.68], [-9.32, 3.23, 7.98], [-9.32, 5.38, 9.27], [-7.46, 4.31, 11.97], [-9.33, 3.23, 13.27], [-9.33, 5.38, 14.57], [-7.4, 4.44, 17.14], [-9.37, 3.16, 18.38], [-9.44, 5.2, 19.75], [-1.86, 1.08, 6.68], [-3.72, 6.46, 7.98], [-3.73, 2.15, 9.27], [-1.87, 1.08, 11.97], [-3.73, 6.46, 13.27], [-3.73, 2.15, 14.57], [-1.76, 1.12, 17.09], [-3.78, 0.02, 18.36], [-3.76, 2.23, 19.69], [-3.72, 4.31, 6.68], [-5.59, 3.23, 7.98], [-5.59, 5.38, 9.27], [-3.73, 4.31, 11.97], [-5.6, 3.23, 13.27], [-5.6, 5.38, 14.57], [-3.86, 4.45, 16.99], [-5.55, 3.33, 18.3], [-5.6, 5.65, 20.35], [-9.32, 1.08, 6.68], [-11.19, 6.46, 7.98], [-11.19, 2.15, 9.27], [-9.33, 1.08, 11.97], [0.0, 0.0, 13.27], [-11.19, 2.15, 14.57], [-9.35, 1.02, 17.14], [-11.19, 6.38, 18.35], [-10.92, 1.76, 20.3], [-11.19, 4.31, 6.68], [-1.86, 3.23, 7.98], [-1.86, 5.38, 9.27], [0.0, 4.31, 11.97], [-1.87, 3.23, 13.27], [-1.87, 5.38, 14.57], [-0.0, 4.12, 17.07], [-1.88, 3.2, 18.34], [-1.9, 5.35, 19.51], [-2.47, 1.0, 33.38], [-0.09, 5.84, 33.64], [-10.01, 1.0, 31.62], [-8.54, 2.61, 31.23], [-1.49, 5.84, 30.92], [-8.98, 5.84, 29.03], [-0.13, 1.0, 29.02], [-1.51, 5.84, 27.13], [-8.56, 2.61, 26.79], [-10.02, 1.0, 26.41], [-2.46, 1.02, 24.59], [-0.12, 5.79, 24.49], [-9.93, 0.97, 22.64], [-8.51, 2.59, 22.43], [-1.47, 5.88, 22.01], [-8.07, 5.84, 33.38], [-5.69, 4.23, 33.64], [-4.41, 5.84, 31.62], [-2.94, 1.0, 31.23], [-7.08, 4.23, 30.92], [-3.39, 4.23, 29.03], [-5.72, 5.84, 29.02], [-7.1, 4.23, 27.13], [-2.96, 1.0, 26.79], [-4.42, 5.84, 26.42], [-8.08, 5.82, 24.6], [-5.75, 4.2, 24.49], [-4.33, 5.86, 22.68], [-2.86, 0.99, 22.39], [-7.11, 4.15, 21.95], [-2.47, 4.23, 33.38], [-0.09, 2.61, 33.64], [-10.01, 4.23, 31.62], [-8.54, 5.84, 31.23], [-1.49, 2.61, 30.92], [-8.98, 2.61, 29.03], [-0.13, 4.23, 29.02], [-1.51, 2.61, 27.13], [-8.56, 5.84, 26.79], [-10.01, 4.23, 26.46], [-2.52, 4.22, 24.59], [-0.15, 2.66, 24.45], [-9.97, 4.23, 22.41], [-8.44, 5.84, 22.44], [-1.59, 2.67, 21.83], [-8.07, 2.61, 33.38], [-5.69, 1.0, 33.64], [-4.41, 2.61, 31.62], [-2.94, 4.23, 31.23], [-7.08, 1.0, 30.92], [-3.39, 1.0, 29.03], [-5.72, 2.61, 29.02], [-7.1, 1.0, 27.13], [-2.96, 4.23, 26.79], [-4.42, 2.61, 26.44], [-8.12, 2.62, 24.59], [-5.76, 1.02, 24.5], [-4.37, 2.61, 22.56], [-2.91, 4.27, 22.39], [-7.07, 0.95, 21.94]], "relaxed_positions_A": [[-5.59, 1.08, 6.68], [-7.46, 6.46, 7.98], [-7.46, 2.15, 9.27], [-5.6, 1.08, 11.97], [-7.46, 6.46, 13.27], [-7.46, 2.15, 14.57], [-5.74, 0.89, 17.19], [-7.51, -0.2, 18.54], [-7.23, 2.64, 19.82], [-7.46, 4.31, 6.68], [-9.32, 3.23, 7.98], [-9.32, 5.38, 9.27], [-7.46, 4.31, 11.97], [-9.33, 3.23, 13.27], [-9.33, 5.38, 14.57], [-7.32, 4.29, 16.98], [-9.26, 3.11, 18.33], [-9.44, 5.06, 19.76], [-1.86, 1.08, 6.68], [-3.72, 6.46, 7.98], [-3.73, 2.15, 9.27], [-1.87, 1.08, 11.97], [-3.73, 6.46, 13.27], [-3.73, 2.15, 14.57], [-1.7, 1.02, 17.07], [-3.74, -0.04, 18.28], [-3.72, 2.19, 19.62], [-3.72, 4.31, 6.68], [-5.59, 3.23, 7.98], [-5.59, 5.38, 9.27], [-3.73, 4.31, 11.97], [-5.6, 3.23, 13.27], [-5.6, 5.38, 14.57], [-3.78, 4.4, 16.9], [-5.48, 3.27, 18.16], [-5.74, 5.85, 20.47], [-9.32, 1.08, 6.68], [-11.19, 6.46, 7.98], [-11.19, 2.15, 9.27], [-9.33, 1.08, 11.97], [0.0, 0.0, 13.27], [-11.19, 2.15, 14.57], [-9.28, 0.93, 17.24], [-11.17, 6.27, 18.4], [-11.18, 1.43, 20.5], [-11.19, 4.31, 6.68], [-1.86, 3.23, 7.98], [-1.86, 5.38, 9.27], [0.0, 4.31, 11.97], [-1.87, 3.23, 13.27], [-1.87, 5.38, 14.57], [0.07, 4.08, 17.07], [-1.82, 3.12, 18.27], [-1.89, 5.23, 19.54], [-2.57, 1.13, 33.47], [-0.19, 5.98, 33.73], [-10.11, 1.13, 31.7], [-8.64, 2.75, 31.31], [-1.59, 5.98, 31.0], [-9.08, 5.98, 29.11], [-0.22, 1.13, 29.1], [-1.6, 5.98, 27.21], [-8.65, 2.75, 26.87], [-10.11, 1.13, 26.49], [-2.53, 1.17, 24.66], [-0.26, 5.95, 24.6], [-10.02, 1.12, 22.81], [-8.64, 2.72, 22.48], [-1.57, 6.02, 22.04], [-8.17, 5.98, 33.47], [-5.78, 4.36, 33.73], [-4.51, 5.98, 31.7], [-3.04, 1.13, 31.31], [-7.18, 4.36, 31.0], [-3.48, 4.36, 29.11], [-5.82, 5.98, 29.1], [-7.2, 4.36, 27.21], [-3.06, 1.13, 26.87], [-4.51, 5.98, 26.5], [-8.14, 5.95, 24.67], [-5.86, 4.35, 24.6], [-4.45, 5.99, 22.77], [-2.98, 1.12, 22.46], [-7.23, 4.32, 22.0], [-2.57, 4.36, 33.47], [-0.19, 2.75, 33.73], [-10.11, 4.36, 31.7], [-8.64, 5.98, 31.31], [-1.59, 2.75, 31.0], [-9.08, 2.75, 29.11], [-0.22, 4.36, 29.1], [-1.6, 2.75, 27.21], [-8.65, 5.98, 26.87], [-10.11, 4.36, 26.5], [-2.58, 4.34, 24.65], [-0.27, 2.78, 24.57], [-10.06, 4.37, 22.69], [-8.57, 5.99, 22.51], [-1.71, 2.82, 21.85], [-8.17, 2.75, 33.47], [-5.78, 1.13, 33.73], [-4.51, 2.75, 31.7], [-3.04, 4.36, 31.31], [-7.18, 1.13, 31.0], [-3.48, 1.13, 29.11], [-5.82, 2.75, 29.1], [-7.2, 1.13, 27.21], [-3.06, 4.36, 26.87], [-4.52, 2.74, 26.5], [-8.17, 2.77, 24.67], [-5.87, 1.14, 24.6], [-4.45, 2.74, 22.79], [-3.05, 4.41, 22.42], [-7.18, 1.1, 21.99]], "largest_force_eV_per_A": 0.057}, "notes_on_the_results": {"warnings": ["PtSe₂ has few states at its Fermi level, which its faces, strain or doping can therefore move, and it's calculated without spin–orbit coupling. On this k-mesh its slab shows a gap of 0.36 eV, within which that level is unsure, and the standard errors allow half of it.", "The crystals have begun to react or mix, and the values include that. These atoms have lost at least half of their shortest bonds to their own crystal, and are bonded to the other: 1 Se of PtSe₂ (from Pt to Hf).", "The calculated cell of PtSe₂ differs in shape from its measured one by over 5%, so the fit and the strains may not be the real crystal's."]}, "run_times": ["structure search with the learned potential PET-MAD and D3 (114 atoms): 148 s on 16 vCPUs (AMD EPYC).", "r²SCAN+rVV10 relaxation of a slab in our DFT code, 5 runs (54 to 114 atoms): 56 to 1,240 s each on 16 vCPUs (Intel Xeon).", "r²SCAN+rVV10 single point of a slab in our DFT code, 2 runs (114 atoms): 518 to 636 s each on 60 vCPUs (AMD EPYC, Intel Xeon).", "r²SCAN+rVV10 single point of a slab in our DFT code, 3 runs (54 to 60 atoms): 188 to 388 s each on 16 vCPUs (AMD EPYC, Intel Xeon)."]}